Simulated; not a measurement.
{"step": "MoF4* → MoF3* + F*", "face": "Mo₅Si₃(110)", "about": "Part of a network of reactions for the thermal atomic layer deposition of Mo5Si3 on itself. The slab was cut from the crystal at rev-vdW-DF2's lattice (a = 9.661, c = 4.905 Å), and is 6.8 Å thick, with its lowest 39% of atoms held and Si outermost. In rev-vdW-DF2 it had the lowest surface energy of 18 endings of 3 low-index faces that aren't polar, each in its smallest cell, at chemical potentials midway between those of the film's equilibria with its two neighbouring solids. In rev-vdW-DF2's tests of this slab with Cl, CO and an adatom, a finer k-mesh than the energies' moved an energy of adsorption by up to 0.01 eV (0.7%), a wider cell (where the site was the same) by 0.010 eV (0.5%), and more held layers by 0.11 eV (5.8%), where the percentages are of those energies' mean size.", "method": "Plane-wave PAW DFT in our DFT code. rev-vdW-DF2 made the structures and vibrations, from starts that learned potentials proposed, and r²SCAN+rVV10, optB88-vdW and RPBE are single points on those structures. optB88-vdW is close kin to rev-vdW-DF2, so their agreement shows little, and RPBE has no dispersion, so it binds large fragments too weakly. A star marks what is adsorbed. Each fragment is alone in its cell on a clean face, where a film that grows is crowded and rough. Energies are electronic, with no zero-point energy unless they say so. The slab is Mo30Si24, with its lowest 21 atoms held, in a cell of 1.01 nm² by 22.5 Å, with a dipole correction. Its k-mesh is 2×2 shifted for structures and 3×3 for energies, which are extrapolated from a Gaussian smearing of 0.2 eV. Each energy had a search for lower electronic states. rev-vdW-DF2's also tested for a magnet, and the other methods have spin only where it found one. Wavenumbers are with the slab held still, so by the reduced mass the stretch of a bond to one of its atoms is too low, by up to about half where that atom is much the lighter. Reactants and products are each at their lowest found, and apart, from runs that aren't among those timed here. Atoms count as bonded within 1.22 times the sum of their covalent radii plus 0.1 Å, and hollows of different stacking aren't told apart.", "search": "The learned potential PET-MAD began 18 scans and 40 guesses with the bonds half made, and refined the lowest, which it also tried at 24 other places. Another learned potential climbed from 32 copies of the lowest tops. DFT tried 3 of the lowest paths, and a lower one may exist. Moves between sites and conformers are taken to be faster than the step. One calculator jumped between all these structures, which is the likely cause of any warning on its trajectory's energy.", "known_errors": ["Against 15 barriers of small molecules on Ru, Rh, Ir and NiAl, derived from measurements (three are those of functionals that match molecular beams, one of them RPBE), the mean absolute error was 0.41 eV (46% of the mean size) in rev-vdW-DF2, 0.50 (55%) in r²SCAN+rVV10, 0.35 (39%) in optB88-vdW and 0.16 (18%) in RPBE. On average rev-vdW-DF2 put the 7 from the gas 0.56 eV (77%) too low, the 5 splittings on the surface 0.29 eV (31%) too low and the 3 recombinations 0.28 eV (22%) too high. In rev-vdW-DF2, 29 differences between them of over 0.2 eV (0.87 on average) were 58% off, and 86% had the right sign. So rev-vdW-DF2 missed our pass mark (0.2 eV and 25%, with differences under 50% off and 85% right in sign). RPBE met it. Trends between faces are barely tested. No measured case had a halogen, a precursor or a large ligand, or was on Mo or a silicide.", "In all 26 whole reactions that were checked against tabulated enthalpies (of metal halides, carbonyls and RuO₄), all four methods put the way from the gaseous precursor to the film too far uphill, by a mean 1.6 to 1.9 eV a molecule (47% to 57% of the mean size). Their spread doesn't show this error, and how it's shared among the steps is unknown.", "A random 162 steps were searched again on PET-MAD alone, about three times as hard and from another seed. In rev-vdW-DF2 its top was over 0.1 eV lower (about 14% of a typical barrier) in 24, and that much higher in 11. Only 10 of the lower ones were converged saddles that lead to the products, and those were at most 0.5 eV lower.", "As a test of the program alone, VASP made r²SCAN+rVV10 single points on the same structures for 1099 steps of smaller fragments without spin. Its barriers differed from our DFT code's by a mean 0.004 eV (0.6% of their mean size), and by at most 0.03."], "outcome": "The top is a saddle that was converged on DFT's forces, with a negative curvature along its mode. DFT relaxations from its two sides gave the structures before and after it. Those could stop at 0.05 eV/Å, so either may be a shelf and no true minimum. The saddle's mode hardly changes the reacting Mo–F distance, so it's mainly another motion, such as a turn, a slide or an approach to the slab.", "top_above_the_reactants_eV": {"rev-vdW-DF2": 0.2, "r²SCAN+rVV10": 0.06, "optB88-vdW": 0.26, "RPBE": 0.2, "range": "0.20 eV, 111% of their mean size (0.20 eV without RPBE)"}, "reaction_energy_eV": {"rev-vdW-DF2": -0.81, "r²SCAN+rVV10": -0.93, "optB88-vdW": -0.73, "RPBE": -0.84, "range": "0.20 eV, 24% of their mean size (0.20 eV without RPBE)", "signs": "agree"}, "rates": {"about": "By transition-state theory, at kT/h over the highest in free energy of the top and the two sides, with no tunnelling, diffusion or count of equivalent paths. Where two fragments meet, a constant is per site, and is to be multiplied by both coverages. The adsorbate's atoms vibrate harmonically on a rigid slab, with imaginary modes and those under 50 cm⁻¹ raised to that, which understates the entropy of what is loosely bound.", "°C": [200, 300, 400], "forward": {"rev-vdW-DF2_zero_point_change_to_the_top_eV": -0.01, "rev-vdW-DF2_prefactor_over_the_top_at_300_°C_per_s": "2.4e+12", "log10_rate_constant_per_s": {"rev-vdW-DF2": [10.4, 10.7, 11.0], "r²SCAN+rVV10": [11.9, 12.0, 12.0], "optB88-vdW": [9.8, 10.2, 10.6], "RPBE": [10.4, 10.7, 11.0], "range": [2.1, 1.8, 1.4], "range_without_RPBE": [2.1, 1.8, 1.4]}}, "backward": {"rev-vdW-DF2_zero_point_change_to_the_top_eV": -0.02, "rev-vdW-DF2_prefactor_over_the_top_at_300_°C_per_s": "3.9e+12", "log10_rate_constant_per_s": {"rev-vdW-DF2": [2.0, 3.9, 5.2], "r²SCAN+rVV10": [2.2, 4.0, 5.3], "optB88-vdW": [2.2, 4.1, 5.3], "RPBE": [1.7, 3.6, 5.0], "range": [0.5, 0.5, 0.3], "range_without_RPBE": [0.2, 0.2, 0.1]}}}, "in_rev-vdW-DF2": {"apart": {"MoF4*": "Mo to 1 Mo and 2 Si; F to 1 Si; F to 1 Mo", "MoF3*": "Mo to 3 Mo and 3 Si; F to 1 Mo (×2)", "F*": "F to 1 Si"}, "along_the_path": {"before": {"eV_against_the_top_on_the_structures_mesh": -0.01, "parting_Mo1–F2_Å": 2.28, "bonded": "Mo to 2 Mo and 3 Si; F to 1 Si; F to 2 Mo"}, "top": {"eV_against_the_top_on_the_structures_mesh": 0.0, "parting_Mo1–F2_Å": 2.32, "bonded": "Mo to 2 Mo and 3 Si; F to 1 Si; F to 2 Mo"}, "after": {"eV_against_the_top_on_the_structures_mesh": -0.97, "parting_Mo1–F2_Å": 3.3, "bonded": "Mo to 3 Mo and 3 Si; F to 1 Si; F to 1 Mo; F to 2 Mo"}}, "at_the_top": {"bonds_to_the_slab_Å": {"Mo1–Si(s)": [2.48, 2.59, 2.82], "Mo1–Mo(s)": [2.86, 3.25], "F2–Si(s)": [1.72], "F5–Mo(s)": [2.16, 2.37]}, "own_bonds_Å": {"Mo1–F2": 2.32, "Mo1–F3": 1.87, "Mo1–F4": 1.95, "Mo1–F5": 2.16}, "bader_charge_e": -1.26, "bader_charges_e": {"Mo1": 1.47, "F2": -0.83, "F3": -0.57, "F4": -0.65, "F5": -0.69}, "work_function_eV": {"clean": 4.92, "with_it": 5.57}, "d_band_centre_of_the_bonded_atoms_when_clean_eV": -0.35, "largest_move_of_a_slab_atom_Å": 0.15, "wavenumbers_cm-1": "16i 92 97 112 133 177 190 220 235 257 289 382 483 511 630", "structure_Å": "Mo1 0.00 0.00 1.07; F2 2.21 0.26 1.71; F3 -0.53 0.72 2.71; F4 0.67 -1.75 1.59; F5 -2.15 0.16 0.86; Mo(s) 0.97 0.44 -2.00; Si(s) -0.62 -1.43 -1.00; Mo(s) -1.62 1.31 -0.89; Si(s) 2.59 0.39 0.04; Si(s) 0.81 2.10 0.03; Mo(s) -3.43 -0.64 -0.98"}}, "notes": ["Past the top further bonds part, to give MoF2* + 2 F*, so the path doesn't end at the equation's products, and any backward rate follows only from detailed balance."], "run_times": ["a search for a fragment's poses with the learned potential PET-MAD (59 atoms): 659 s on 16 vCPUs (Intel Xeon).", "a search for a step's saddles with the learned potential PET-MAD (59 atoms): 747 s on 16 vCPUs (Intel Xeon).", "rev-vdW-DF2 search for a saddle and its ends in our DFT code, with the learned potential PET-MAD choosing the steps, 2 runs (59 atoms): 1,464 to 1,740 s each on 16 vCPUs (AMD EPYC, Intel Xeon).", "rev-vdW-DF2 relaxation of a slab in our DFT code (54 atoms): 20 s on 16 vCPUs (AMD EPYC).", "rev-vdW-DF2 single point on a slab in our DFT code, with a search for lower electronic states, 3 runs (54 to 59 atoms): 14 to 539 s each on 16 vCPUs (AMD EPYC, Intel Xeon).", "r²SCAN+rVV10 single point on a slab in our DFT code, with a search for lower electronic states, 2 runs (54 to 59 atoms): 105 to 255 s each on 16 vCPUs (Intel Xeon).", "optB88-vdW single point on a slab in our DFT code, with a search for lower electronic states, 2 runs (54 to 59 atoms): 19 to 49 s each on 16 vCPUs (AMD EPYC).", "RPBE single point on a slab in our DFT code, with a search for lower electronic states, 2 runs (54 to 59 atoms): 16 to 27 s each on 16 vCPUs (AMD EPYC, Intel Xeon).", "searches for saddles and their ends with a learned potential, and not DFT (59 atoms): 25 s on one shared H100.", "rev-vdW-DF2 force constants of an adsorbate by finite differences in our DFT code (59 atoms): 227 s on 16 vCPUs (AMD EPYC)."]}